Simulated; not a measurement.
{"what": "The passage of one Hf atom through monolayer 1T-ZrS₂ with no defect.", "series": ["Metals through monolayer 1T-ZrS₂ with no defect (the metal changes)", "Hf through openings in monolayer 1T-ZrS₂ (the opening changes)", "Hf through sheets with no defect (the sheet changes)"], "method": "Plane-wave PAW DFT in our DFT code, with a smooth cutoff about 330 eV, Gaussian smearing of 0.01 eV, a dipole correction and a search for lower electronic states at each minimum and top. Structures, and every value that names no other method, are from r²SCAN+rVV10 on Γ alone, at its own lattice constant. The values of HSE06+rVV10, rev-vdW-DF2, RPBE are single points at those structures, and not their own minima or saddles. HSE06's rVV10 has our DFT code's own fitted damping. RPBE has no dispersion. Each value under energies includes the change that r²SCAN+rVV10 gave on a Γ-centred 3×3 k-mesh. The periodic cell is neutral, with one guest, and the sheet free-standing, with no substrate, metal film or field. Energies are static, with no zero-point or thermal terms, and with collinear spin and no spin–orbit coupling.", "search": "The learned potential PET-MAD-S 1.6 proposed the structures: it dropped the atom on up to ten spots of each face (or of one, where they're alike) and put it at 16 random places in the sheet, all within 2.4 Å of the cell's middle, and relaxed 7 ways through, of which 1 had its minima relaxed in DFT. The minima and tops given here were then relaxed in r²SCAN+rVV10, with every atom free and the cell fixed, the tops by a climbing elastic band. The atom was also dropped on any of the usual sites that those lacked in r²SCAN+rVV10 itself. The path is the lowest over all those hops, which may be joined through copies by symmetry. Hops that looked far lower than the highest weren't climbed. No path was tried on which the atom stays behind in place of one of the sheet's, so a lower route may exist. The landings and the path were chosen on the coarser k-mesh. In choosing the deepest minimum, two more within 0.15 eV of the lowest were also compared on the finer one.", "lab_check": "The barriers are unchecked, as we found no measured one for a metal's passage through a known opening. Against related measurements, mostly on supported sheets or bulk crystals, r²SCAN+rVV10 missed two of our marks. Taking a top under the free atom's energy plus 0.3 eV as passable, it gave 4 of 5 reported outcomes (3 of them inferred with DFT's help), but not the only one that was blocked, Au at bilayer silica. For K on graphene it gave a binding 46% (0.46 eV) stronger, and a height just over 7% lower, than those on graphite, against marks of 25% and 7%. It met our marks on 6 bond lengths in graphene's holes (1.2% off on average; 4 are EXAFS fits of N-doped carbon powders) and on adatoms' sites and magnetism (5 of 6 right, but not Co's site).", "known_errors": "The search can miss a lower path or minimum. A second one, with other random starts and twice the effort, moved 5 of 58 random cases' barriers by over 0.1 eV: one down by 0.4 eV (53%), and four up by 8 to 14%. Another learned potential led DFT to a barrier over 0.1 eV lower in 2 of 27 (by 4 to 5%), and to such a deeper minimum in 1 of 28 (by 7% of its binding). Cells about twice as large moved 10 barriers by 0.05 eV on average (1.5% of their mean, but 45% of the smallest), and their binding energies by up to 7%, though the cases that depend most on the k-mesh weren't among them. In 4 cases VASP, on the same structures, differed by up to 0.02 eV in the barrier (at most 8%) and up to 0.13 eV in the binding energy (29% of that one).", "definitions": "A minimum counts if the guest has pulled none of the sheet's atoms from its place, or else only where no other was found. A landing is the lowest such one that an atom dropped from that side relaxed into, which can lie within the sheet, or at which the proposed paths stopped at over 1.9 Å from the middle on that side, if the way from there has the same top. A barrier is the path's top over that landing, so it leaves out the energy to get away again afterwards. The binding energy is the free atom's and the empty sheet's, less that of the deepest minimum that counts, which needn't lie on the path. A height is over the sheet's middle plane, as that lies about the atom. The solid metal is hcp Hf.", "doubts": ["Some of these results are doubtful; see the notes after them."], "empty_sheet": {"cell": "Zr16S32", "unstrained_lattice_constant_A": 3.678, "faces_are_alike": true, "widest_straight_channel_radius_to_the_nuclei_A": 1.21, "cell_moment_muB": {"r²SCAN+rVV10": 0.0, "HSE06+rVV10": 0.0, "rev-vdW-DF2": 0.0, "RPBE": 0.0}, "highest_filled_and_lowest_empty_level_from_the_upper_vacuum_eV": {"r²SCAN+rVV10": [-6.78, -5.27], "HSE06+rVV10": [-7.12, -5.12]}}, "free_atom_moment_muB": {"r²SCAN+rVV10": 2.0, "HSE06+rVV10": 2.0, "rev-vdW-DF2": 2.0, "RPBE": 2.0}, "energies": {"barrier_from_above_eV": {"r²SCAN+rVV10": 2.29, "HSE06+rVV10": 2.22, "rev-vdW-DF2": 2.01, "RPBE": 1.91}, "binding_energy_eV": {"r²SCAN+rVV10": 5.52, "HSE06+rVV10": 5.39, "rev-vdW-DF2": 5.61, "RPBE": 4.97}, "top_over_the_free_atom_eV": {"r²SCAN+rVV10": -3.23, "HSE06+rVV10": -3.18, "rev-vdW-DF2": -3.6, "RPBE": -3.06}, "deepest_minimum_over_the_solid_metal_eV": {"r²SCAN+rVV10": 1.17}, "top_over_the_solid_metal_eV": {"r²SCAN+rVV10": 3.46}}, "rates": {"about": "log₁₀ of the passages a second of an atom at the upper landing, by Arrhenius's law with an assumed, and not calculated, attempt frequency of 10¹³ per second. It leaves out getting away on the far side, and the atom's leaving by easier ways.", "at_100_C": {"r²SCAN+rVV10": -17.9, "HSE06+rVV10": -17.0, "rev-vdW-DF2": -14.1, "RPBE": -12.8, "spread_in_decades": 5.1}, "at_400_C": {"r²SCAN+rVV10": -4.1, "HSE06+rVV10": -3.6, "rev-vdW-DF2": -2.0, "RPBE": -1.3, "spread_in_decades": 2.8}}, "landing_from_above": {"height_A": 2.44, "nearest_neighbours_A": {"S": [2.37, 2.37, 2.37], "Zr": [3.22, 3.22, 3.22]}, "guest_hirshfeld_moment_muB": 0.14, "guest_bader_charge_e": 1.56, "largest_move_of_a_sheet_atom_A": 0.16, "cell_moment_muB": {"r²SCAN+rVV10": 2.0, "HSE06+rVV10": 2.0, "rev-vdW-DF2": 2.0, "RPBE": 2.0}, "highest_filled_and_lowest_empty_level_from_the_upper_vacuum_eV": {"r²SCAN+rVV10": [-5.1, -4.74], "HSE06+rVV10": [-5.22, -4.56]}}, "top_of_the_path": {"height_A": 0.43, "nearest_neighbours_A": {"S": [2.44, 2.49, 2.57, 2.69, 2.75, 2.95], "Zr": [2.78, 3.03, 3.43, 3.47]}, "guest_hirshfeld_moment_muB": 0.08, "guest_bader_charge_e": 1.88, "sheet_bonds_opened": ["S–Zr from 2.57 to 5.01 Å", "S–Zr from 2.57 to 4.15 Å"], "largest_move_of_a_sheet_atom_A": 1.64, "cell_moment_muB": {"r²SCAN+rVV10": 2.0, "HSE06+rVV10": 2.0, "rev-vdW-DF2": 2.0, "RPBE": 2.0}, "about_the_moments": "On the finer k-mesh r²SCAN+rVV10 gives the cell 1.12 μB, so these moments, and the splitting of any levels, come partly from the coarser one.", "highest_filled_and_lowest_empty_level_from_the_upper_vacuum_eV": {"r²SCAN+rVV10": [-5.18, -5.02], "HSE06+rVV10": [-5.24, -4.88]}, "energy_of_bending_the_sheet_alone_eV": 5.77}, "path": {"about": "From above to below, in r²SCAN+rVV10, without the finer mesh. Energies count from the landing from above, and the images' include the smearing's entropy.", "steps": [{"minimum_eV": 0.0, "height_A": 2.44, "nearest_neighbours_A": {"S": [2.37, 2.37, 2.37], "Zr": [3.22, 3.22, 3.22]}}, {"hop": "not climbed, as it looked far lower than the highest"}, {"minimum_eV": 0.25, "height_A": 1.52, "nearest_neighbours_A": {"S": [2.38, 2.38, 2.38, 2.7], "Zr": [3.07, 3.08, 3.08]}}, {"hop": "climbed", "images_height_A": [1.52, 1.46, 1.46, 1.11, 0.92, 1.08, 0.43, 0.0], "images_eV": [0.25, 0.54, 0.05, 0.27, 1.23, 1.51, 2.05, 1.72], "images_cell_moment_muB": [0.0, 0.0, 0.0, 0.0, 0.0, 0.0, 2.0, 2.0], "its_dips_relaxed": [{"minimum_eV": 0.04, "height_A": 1.15, "nearest_neighbours_A": {"S": [2.39, 2.39, 2.43, 2.49], "Zr": [2.99, 3.48, 3.48]}}]}, {"minimum_eV": 1.72, "height_A": 0.0, "nearest_neighbours_A": {"S": [2.5, 2.5, 2.67, 2.67, 2.73, 2.73], "Zr": [2.83, 2.83, 3.35, 3.35]}}, {"hop": "a copy of another by symmetry", "images_height_A": [-0.0, -0.43, -1.08, -0.92, -1.11, -1.46, -1.46, -1.52], "images_eV": [1.72, 2.05, 1.51, 1.23, 0.27, 0.05, 0.54, 0.25], "images_cell_moment_muB": [2.0, 2.0, 0.0, 0.0, 0.0, 0.0, 0.0, 0.0], "its_dips_relaxed": [{"minimum_eV": 0.04, "height_A": -1.15, "nearest_neighbours_A": {"S": [2.39, 2.39, 2.43, 2.49], "Zr": [2.99, 3.48, 3.48]}}]}, {"minimum_eV": 0.25, "height_A": -1.52, "nearest_neighbours_A": {"S": [2.38, 2.38, 2.38, 2.7], "Zr": [3.07, 3.08, 3.08]}}, {"hop": "not climbed, as it looked far lower than the highest"}, {"minimum_eV": 0.0, "height_A": -2.44, "nearest_neighbours_A": {"S": [2.37, 2.37, 2.37], "Zr": [3.22, 3.22, 3.22]}}]}, "structures": {"about": "Cartesian positions in Å, from r²SCAN+rVV10, of the guest and of 24 of the sheet's atoms about its way.", "cell": [[14.714, 0.0, 0.0], [-7.357, 12.742, 0.0], [0.0, 0.0, 17.0]], "empty": ["Zr -0.92 1.59 0.00", "S 0.92 0.53 1.44", "S -0.92 -0.53 -1.44", "Zr -2.76 4.78 0.00", "S -0.92 3.72 1.44", "S -2.76 2.65 -1.44", "Zr 0.92 -1.59 0.00", "S 2.76 -2.65 1.44", "S 0.92 -3.72 -1.44", "Zr 2.76 1.59 0.00", "S 4.60 0.53 1.44", "S 2.76 -0.53 -1.44", "Zr 0.92 4.78 0.00", "S 2.76 3.72 1.44", "S 0.92 2.65 -1.44", "Zr 4.60 -1.59 0.00", "S -4.60 -2.65 1.44", "Zr -4.60 1.59 0.00", "S -2.76 0.53 1.44", "S -4.60 -0.53 -1.44", "Zr -0.92 -4.78 0.00", "Zr -2.76 -1.59 0.00", "S -0.92 -2.65 1.44", "S -2.76 -3.72 -1.44"], "landing_from_above": ["Hf -0.92 -0.53 2.36", "Zr -0.92 1.55 -0.10", "S 1.01 0.58 1.55", "S -0.92 -0.53 -1.60", "Zr -2.76 4.77 0.01", "S -0.92 3.65 1.43", "S -2.77 2.66 -1.46", "Zr 0.89 -1.57 -0.10", "S 2.70 -2.62 1.43", "S 0.92 -3.73 -1.46", "Zr 2.80 1.62 -0.04", "S 4.59 0.53 1.46", "S 2.77 -0.52 -1.46", "Zr 0.92 4.77 0.01", "S 2.75 3.71 1.46", "S 0.93 2.66 -1.46", "Zr 4.59 -1.59 0.00", "S -4.54 -2.62 1.43", "Zr -4.64 1.61 -0.03", "S -2.85 0.58 1.55", "S -4.61 -0.52 -1.46", "Zr -0.92 -4.82 -0.04", "Zr -2.72 -1.57 -0.10", "S -0.92 -2.76 1.55", "S -2.76 -3.73 -1.46"], "top_of_the_path": ["Hf -0.34 0.45 0.49", "Zr -1.45 2.04 -1.49", "S 1.37 0.39 2.30", "S -0.94 -0.37 -1.87", "Zr -2.89 4.79 -0.19", "S -1.08 3.28 0.87", "S -3.48 3.17 -2.20", "Zr 1.47 -1.90 1.14", "S 3.32 -3.05 2.08", "S 1.07 -3.48 -0.87", "Zr 2.96 1.54 0.59", "S 4.87 0.44 1.78", "S 2.57 -0.67 -0.71", "Zr 0.92 4.72 0.04", "S 2.69 3.82 1.69", "S 1.06 2.22 -1.09", "Zr 4.79 -1.68 0.28", "S -4.49 -2.54 1.13", "Zr -4.82 1.70 -0.51", "S -2.74 0.79 0.59", "S -4.79 -0.50 -1.88", "Zr -0.90 -4.75 0.09", "Zr -2.89 -1.56 -0.60", "S -1.05 -2.02 1.27", "S -2.65 -3.84 -1.60"]}, "notes_on_the_results": {"doubts": ["The finer k-mesh moved r²SCAN+rVV10's binding energy from 5.98 to 5.52 eV, so it probably depends on the cell's size too."]}, "run_times": ["relaxation with r²SCAN+rVV10 in our DFT code (3 atoms): 7 s on 8 vCPUs (AMD EPYC).", "starting structures, relaxed by the learned potential PET-MAD-S 1.6 (48 atoms): 31 s on 4 vCPUs (AMD EPYC).", "r²SCAN+rVV10 relaxations in our DFT code, with searches for lower electronic states, 9 runs (48 to 49 atoms): 28 to 767 s each on 16 vCPUs (AMD EPYC, Intel Xeon).", "a search for resting places and paths, by the learned potential PET-MAD-S 1.6 (49 atoms): 620 s on 8 vCPUs (AMD EPYC).", "r²SCAN+rVV10 climbing elastic band in our DFT code, with a search for lower electronic states at its top (49 atoms): 1,798 s on 16 vCPUs (Intel Xeon).", "single points in our DFT code, with searches for lower electronic states, by r²SCAN+rVV10, rev-vdW-DF2, RPBE, 6 runs (1 to 49 atoms): 61 to 1,995 s each on 16 vCPUs (AMD EPYC, AMD EPYC 9755, Intel Xeon, Intel Xeon 6975P-C).", "HSE06+rVV10 single point in our DFT code, started from r²SCAN+rVV10's, with searches for lower electronic states, 2 runs (49 atoms): 30 to 34 s each on one H100.", "single points in our DFT code, with searches for lower electronic states, by r²SCAN+rVV10 (48 atoms): 69 s on 16 vCPUs (Intel Xeon).", "HSE06+rVV10 single point in our DFT code, started from r²SCAN+rVV10's, with searches for lower electronic states, 2 runs (1 to 48 atoms): 17 to 26 s each on one H200.", "r²SCAN+rVV10 relaxation of the solid metal in our DFT code (2 atoms): 21 s on 8 vCPUs (AMD EPYC)."]}